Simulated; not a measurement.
{"formula": "CoNiIr", "space_group": "C2/m", "property": "Mössbauer parameters", "of": {"nucleus": "193Ir"}, "method": {"name": "r²SCAN", "program": "dft", "known_error": "These runs use the DFT code's usual PAW data, as the ground state did."}, "notes": ["The hyperfine field rests on the calculated magnetic order, leaves out its orbital and dipolar parts, which can be as large, and isn't given as a value. It has hardly been tested at this nucleus, and may be several times off.", "Spin–orbit coupling is left out, which can move the gradients at and beside Ir. In our tests it moved some heavy elements' by next to nothing, and Bi's in Bi₂Se₃ by over half.", "The gradients are those of the magnetic state, whose order, uneven filling of the orbitals or slight distortion can give a site a gradient or an asymmetry that the structure's symmetry forbids.", "The remaining notes are on the crystal's structure and ground state.", "r²SCAN puts the magnetic metals Cr, Fe and Co too low in energy beside many of their compounds, so one that has been made can seem unstable, most of all where that element is among its competing phases.", "The magnetic orders were compared without spin–orbit coupling, which is strong on Ir, and can change which is lowest.", "r²SCAN can give a metal moments that are too large, or that the real one lacks, and can choose the wrong order."], "structure": {"cell": {"a": 8.504, "b": 2.622, "c": 7.192, "beta": 114.81}, "sites": [["Co", "4i", 0.1688, 0, 0.0831], ["Ni", "4i", 0.167, 0, 0.5839], ["Ir", "4i", 0.5002, 0, 0.2483]], "relaxed_in": "r²SCAN", "starting_structure": "a calculated one from the Alexandria database"}, "values": {"sites": {"Ir": {"isomer_shift_mm_per_s": 0.74, "quadrupole_splitting_mm_per_s": -1.16, "Vzz_1e21_V_per_m2": -7.18, "asymmetry": 0.51, "Vzz_axis": "along b (towards a neighbouring Ir)", "contact_hyperfine_field_T": null}}}, "ground_state": {"method": "r²SCAN", "program": "dft", "energy_above_hull_meV_per_atom": 59, "magnetic_order": "ferromagnetic"}, "notes_on_the_results": {"notes": ["The parameters are for atoms at rest. Velocities are for the γ ray of 73 keV. The splitting has the sign of eQVzz, for the ground level's tabulated quadrupole moment Q of +751 mb (Stone, IAEA, INDC(NDS)-0833, 2021).", "At Ir the calculation gives a contact hyperfine field of −64.6 T, counted as positive along the crystal's net spin moment.", "By Löwdin's projections in the DFT code, Ir's d orbitals hold 8.07 electrons, and dxy + dx²−y² − (dxz + dyz)/2 − dz² is +0.11, with z along the axis of Vzz. These counts move charge from anions to cations, so they compare only between sites with like neighbours, and to about 0.03 electron. A positive imbalance makes Vzz more positive, but uneven p orbitals, which aren't counted, often outweigh it.", "The isomer shift is against Ir metal, from the density at the nucleus by a straight line that is fitted to the measured shifts of 7 sites. So few sites make the known error itself unsure, and five of them are complex ions, which we calculated in salts of our own choice."]}, "run_times": {"this_property": ["r²SCAN single point with electric field gradients (6 atoms, 5,880 k-points, spin-polarised): 3.0 min on 16 vCPUs (Intel Xeon).", "r²SCAN single point with electric field gradients on a coarser k-mesh as a check (6 atoms, 2,688 k-points, spin-polarised): 63 s on 16 vCPUs (Intel Xeon).", "r²SCAN single point (6 atoms, 1,600 k-points, spin-polarised): 65 s on 16 vCPUs (Intel Xeon).", "Together these used 82 vCPU-minutes."]}}